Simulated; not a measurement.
{"formula": "FeAm3O6", "space_group": "Cmc2_1", "property": "orbital make-up of the electronic states", "method": {"name": "r²SCAN+U (U = 2.5 eV on Fe), with Löwdin's projections of the states", "program": "our DFT code", "known_error": "In our tests on eleven compounds of Cr to Ni, VASP's U, which acts on other orbitals than our DFT code's, gave the d states 1 to 9 points more of the valence edge, in one made the lowest empty state another band's, and moved the d states' centre up by up to 0.4 eV and the anion's p down by up to 0.6 in the five where those were compared, while another choice of orbitals often changes a share by 10 to 60% of itself."}, "notes": ["Our DFT code projects the states on free atoms' orbitals, made orthogonal by Löwdin's method, and our own script averages over energy, so counts and shares are approximate.", "A shell's centre is the mean energy of the middle 80% of its filled states, over all its element's atoms, and its marks are the means around their 10% and 90% points. Its count includes its share of the bonds, so a formally empty shell has one too.", "What a shell has below the lowest energy that is counted, as in the 2s bands of N, O and F, is left out, so its count can be short.", "Energies are from the valence-band top, and states are counted down to −12 eV. A shell may have gaps between its marks, so its centre is a mean and needn't be a level. Weight in a distant band can pull a mark far out, and the centre too.", "The U lowers the filled states of the shell that it acts on and raises the empty ones, so these figures depend on its size.", "In reality the 5f states of Am are much changed by spin–orbit coupling and by correlation, which are left out, so their figures are only a rough guide.", "The shares of the highest filled and the lowest empty state are means over any states that are degenerate with them. Those within 0.3 eV can differ, since a flatter band nearby can outweigh that state.", "The rest of the states lies in shells that aren't named, such as most elements' outer s, or in no orbital, as between the atoms. Most metals' empty p shells aren't projected on, so their neighbours' counts and shares take in part of that weight.", "The d shell of Am is wide enough to take in part of the neighbours' states, so its weight in the filled states can be too high.", "The remaining notes are on the crystal's structure and ground state.", "Nearly all the compounds of Am from which the hull is built are copies of like elements' compounds, so a missing competing phase is likelier than usual.", "A partly filled 5f shell has several states in r²SCAN, and a calculation can end in one that is up to 0.1 eV per atom above the lowest, with another gap and another ranking of the magnetic orders. In our tests against measurement, r²SCAN bound trivalent americium too weakly, by about 0.8 eV for each Am atom, and tetravalent by 0.4. So it can make americium divalent where it really isn't.", "The ground state's moments on americium are the spins alone, without the orbital moments that spin–orbit coupling brings. In trivalent americium, the usual kind, the orbital moment cancels the spin, so americium may really have no moment.", "r²SCAN puts the filled 5f levels of americium too high and the empty ones too low, so the real gap may be much wider than r²SCAN's, as it was by 1.5 to 2 eV in our tests of three dioxides.", "With spin–orbit coupling a gap in r²SCAN+U is usually too narrow, so it needn't be nearer the real one than the gap without.", "r²SCAN+U can choose the wrong magnetic order, or give one to a crystal that really has none."], "caution": "The crystal's structure or ground state is in some doubt; see the notes after the results.", "structure": {"cell": {"a": 9.094, "b": 11.468, "c": 5.546}, "sites": [["Fe", "4a", 0, 0.1908, 0], ["Am", "4a", 0, 0.3927, 0.4244], ["Am", "8b", 0.192, 0.1064, 0.4621], ["O", "4a", 0, 0.0403, 0.1435], ["O", "4a", 0, 0.2148, 0.6627], ["O", "8b", 0.1542, 0.264, 0.1798], ["O", "8b", 0.1597, 0.4841, 0.6938]], "relaxed_in": "r²SCAN+U (U = 2.5 eV on Fe)", "starting_structure": "a guess, made by putting other elements into another crystal's structure, with its cell estimated from like compounds, by learned potentials and a fit to DFT's volumes"}, "values": {"filled_shells": {"Fe 3d": {"electrons_per_atom": 5.8, "centre_eV": -6.66, "lower_mark_eV": -7.8, "upper_mark_eV": -2.8}, "Am 6d": {"electrons_per_atom": 1.2, "centre_eV": -4.81, "lower_mark_eV": -6.1, "upper_mark_eV": -2.8}, "Am 5f": {"electrons_per_atom": 6.2, "centre_eV": -1.05, "lower_mark_eV": -2.9, "upper_mark_eV": -0.4}, "O 2p": {"electrons_per_atom": 4.8, "centre_eV": -4.31, "lower_mark_eV": -5.9, "upper_mark_eV": -2.8}}, "shares_within_0.3_eV_of_the_valence_band_top_percent": {"Am 5f": 79, "O 2p": 15, "Fe 3d": 2, "Am 6d": 1, "the rest": 2}, "shares_within_0.3_eV_of_the_conduction_band_bottom_percent": {"Am 5f": 81, "O 2p": 9, "Fe 3d": 4, "Am 6d": 3, "the rest": 2}, "shares_of_the_highest_filled_state_percent": {"Am 5f": 75, "O 2p": 22, "Fe 3d": 1, "Am 6d": 1, "the rest": 2}, "shares_of_the_lowest_empty_state_percent": {"Am 5f": 83, "O 2p": 6, "Fe 3d": 4, "Am 6d": 3, "the rest": 2}, "other_spins_edge_below_the_valence_band_top_eV": 2.3, "other_spins_edge_above_the_conduction_band_bottom_eV": 1.69, "top_and_bottom_have_opposite_spins": false}, "ground_state": {"method": "r²SCAN+U", "program": "our DFT code", "energy_above_hull_meV_per_atom": 7, "magnetic_order": "ferrimagnetic"}, "notes_on_the_results": {"notes": ["The remaining notes are on the crystal's structure and ground state.", "The lowest calculated mixture of competing phases rests on the fitted energy of Fe, with which that metal's compounds are usually off by 0.1 eV for each of its atoms, and seldom by over 0.3. Alloys and other metal-rich compounds of Fe are left out in r²SCAN+U, and one of them might lower the mixture.", "The electrons with a U may settle in several states, and this is the lowest that a search found in this cell."]}, "run_times": {"this_property": ["Our DFT code, r²SCAN+U single point with density of states (20 atoms, 96 k-points, 640-point k-mesh for the density of states, spin-polarised): 4.3 min on 16 vCPUs (Intel Xeon)."]}}